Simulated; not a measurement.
{"formula": "CuGeO3", "space_group": "Pmma", "property": "Bader charges", "method": {"name": "r²SCAN+U+rVV10 (U = 3 eV on Cu), with Bader's analysis of the density", "program": "our DFT code", "known_error": "In our tests on over 100 crystals, our DFT code's and VASP's mean charges of an element differed by 0.01 e in the median, and by about 0.3 e at most, in perchlorates, where our DFT code's match a calculation with all the electrons."}, "notes": ["A Bader charge is not an oxidation state: in a salt it's usually smaller, and in an alloy it also counts how the atoms share the space.", "Our own script averages the atoms' charges, and gives any maximum of the density on a bond between two like atoms of a non-metal or metalloid to those atoms.", "The remaining notes are on the crystal's structure and ground state.", "In our tests on ten oxides and oxychlorides of divalent Cu, the gap in r²SCAN with a U missed measured ones by 0.4 eV on average, and was from 1.0 too narrow to 0.4 too wide.", "r²SCAN+U+rVV10 can choose the wrong magnetic order, or give one to a crystal that really has none."], "values": {"mean_charges_e": {"Cu": 1.27, "Ge": 2.47, "O": -1.25}, "mean_basin_volumes_Å3": {"Cu": 10.1, "Ge": 7.5, "O": 13.5}}, "structure": {"cell": {"a": 8.215, "b": 2.947, "c": 4.806}, "sites": [["Cu", "2a", 0, 0, 0], ["Ge", "2f", 0.25, 0.5, 0.437], ["O", "2e", 0.25, 0, 0.6448], ["O", "4j", 0.078, 0.5, 0.2247]], "relaxed_in": "r²SCAN+U+rVV10 (U = 3 eV on Cu)", "starting_structure": "a calculated one from the Materials Project"}, "ground_state": {"method": "r²SCAN+U+rVV10", "program": "our DFT code", "energy_above_hull_meV_per_atom": 43, "magnetic_order": "antiferromagnetic"}, "notes_on_the_results": {"notes": ["The remaining notes are on the crystal's structure and ground state.", "The crystal's relaxation began in space group Pmna with 20 atoms in the primitive cell, and ended within 0.03 Å of the higher symmetry of space group Pmma."]}, "run_times": {"this_property": ["Our DFT code, r²SCAN+U+rVV10 single point with Bader charges (20 atoms, 180 k-points, spin-polarised): 27 s on 16 vCPUs (AMD EPYC)."]}}